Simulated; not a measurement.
{"formula": "Ba2GaTaO6", "space_group": "Fm-3m", "property": "vacancy", "of": {"defect": "Ba vacancy", "charge": 0}, "method": {"name": "r²SCAN supercell, relaxed in a fixed cell", "program": "dft", "known_error": "In 25 pure metals the vacancy's energy was 0.3 eV from the measured one on average and up to 1.1 eV off, and five vacancies other than O's in compounds with a gap were 0.2 to 1.1 eV too low; no alloy or metallic compound was checked, and of magnetic compounds only two oxides, whose O vacancies were 0.3 and 0.9 eV too high."}, "notes": ["It is in a supercell of 80 atoms that repeats every 11.4 Å.", "In the compound the chemical potential of Ba is at most its element's, and wherever it is lower, the vacancy costs less by as much.", "Only the neutral defect was calculated, though in a crystal with a gap a charged one may cost less.", "The values leave out spin–orbit coupling.", "The remaining notes are on the crystal's structure and ground state.", "In a wide-gap oxide of Ti, V, Nb, Ta, Mo or W, the gap in r²SCAN is typically 0 to 15% below the measured edge of absorption, by our tests.", "With spin–orbit coupling a gap in r²SCAN is usually too narrow, so it needn't be nearer the real one than the gap without."], "caution": "Some of these results are doubtful; see the notes after them.", "values": {"formation_energy_with_its_atom_put_in_its_element_eV": 9.79, "the_same_with_no_atom_moved_eV": 10.58, "element_as": "bcc Ba (space group Im-3m)", "change_of_net_moment_muB": 0.0}, "structure": {"cell": {"a": 8.062}, "sites": [["Ba", "8c", 0.25, 0.25, 0.25], ["Ga", "4a", 0, 0, 0], ["Ta", "4b", 0.5, 0.5, 0.5], ["O", "24e", 0.2518, 0, 0]], "relaxed_in": "r²SCAN", "starting_structure": "a calculated one from the Alexandria database"}, "ground_state": {"method": "r²SCAN", "program": "dft", "energy_above_hull_meV_per_atom": 0, "magnetic_order": "none"}, "notes_on_the_results": {"notes": ["Relaxing moves the nearest atoms: 12 O by 0.05 Å outwards.", "The crystal's gap in r²SCAN is 4.46 eV, and the vacancy leaves 2.0 holes in the valence band or near it. Electrons or holes crowd the band of so small a cell, and an estimate of that, 0.09 eV, has been taken off the energy.", "Many real oxides, nitrides and halides trap a hole on one or two anions beside a cation's vacancy, and a functional without exact exchange tends to spread it. So such a vacancy's empty levels may lie much deeper in the gap, and nothing here shows that it is a shallow acceptor.", "A learned potential (PET-OMat) gave DFT its first guess, and found no other low minimum by pushing the atoms around this vacancy. Two further starting structures for DFT had a new bond between two of the vacancy's anions. Those gave no clearly lower form. Also relaxed: the same site from a starting structure with bonded anions, 0.92 eV higher (its largest move is O's 0.71 Å and its shortest new contact is O–O at 1.51 Å); the same site from a starting structure with bonded anions, 1.12 eV higher (its largest move is O's 0.67 Å and its shortest new contact is O–O at 1.57 Å)."]}, "run_times": {"this_property": ["The learned potential PET-OMat, relaxations of a supercell with a vacancy (79 atoms, 1 defect position): 48 s on 16 vCPUs (AMD EPYC).", "r²SCAN relaxation in a fixed cell, 4 runs (2×2×2 k-mesh): from 14 s (79 atoms, 4 steps) to 39 s (79 atoms, 9 steps) on 16 vCPUs (AMD EPYC), summing to 1.8 min.", "r²SCAN single point, 7 runs (79 atoms): from 8 s (16 k-points) to 48 s (2×2×2 k-mesh, spin-polarised) on 16 vCPUs (AMD EPYC), summing to 3.2 min.", "r²SCAN single point, 2 runs: 7 s (10 atoms, 128 k-points) and 36 s (79 atoms, 2×2×2 k-mesh) on 4 vCPUs (AMD EPYC).", "Together these used 96 vCPU-minutes.", "Its runs, timed or not, include those on the perfect crystal, but not any shared ones behind its element's energy."]}}